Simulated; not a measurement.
{"formula": "NaMn2Cr3S8", "space_group": "R3m", "property": "relaxed structure and formation energy", "method": {"name": "r²SCAN", "program": "dft", "known_error": "On compounds other than oxides and halides in our tests, it missed measured formation enthalpies by 0.06 eV per atom and volumes by 1.6% on average. Its competing phases and elements may have used any of our builds. Put on one zero, their energies agreed within 0.13 meV per atom in nine of ten, but about one magnetic run in fifty ended in another state."}, "notes": ["A learned potential took the relaxation's first steps, and DFT finished it. No distortion of lower symmetry was looked for, except any that an order of spins or orbitals brings, so the crystal may be unstable against one.", "The hull is built from a list of measured and predicted phases of these elements, in the same method. Most of those were relaxed by a learned potential and then loosely by DFT, which in a few left the potential's cell as it was.", "In our tests the cohesive energies of 22 transition metals missed by 0.4 eV per atom on average, and a compound carries its elements' errors in proportion.", "A label such as Mn1 counts that element's sites, in the structure's order.", "Our list of phases has no other structure of this formula, so none was compared.", "r²SCAN can choose the wrong magnetic order, or give one to a crystal that really has none."], "caution": "Some of these results are doubtful; see the notes after them.", "values": {"formation_energy_eV_per_atom": -1.031, "energy_above_hull_meV_per_atom": 56, "cohesive_energy_eV_per_atom": 4.0, "band_gap_eV": 0.11, "gap_is_direct": false, "least_direct_gap_eV": 0.52, "density_g_per_cm3": 3.41, "volume_Å3_per_atom": 18.98, "magnetic_order": "ferrimagnetic", "kind_of_order_is_decided_in_this_method": false, "net_moment_μB_per_formula_unit": 7.0, "dimensions_of_bonding": 3, "is_polar": true, "nearest_neighbours_Å": {"Mn–S": 2.34, "Cr–S": 2.37, "Na–S": 2.5}, "neighbours": {"Na": "4 S (1 at 2.50 and 3 at 2.52 Å) [NaS₄ tetrahedron]", "Mn1": "4 S (1 at 2.38 and 3 at 2.42 Å) [MnS₄ tetrahedron]", "Mn2": "6 S (3 at 2.34 and 3 at 2.44 Å) [MnS₆ octahedron, angles 82 to 97°]", "Cr": "6 S at 2.37 to 2.47 Å [CrS₆ octahedron, angles 81 to 98°]", "S1": "1 Mn at 2.38 Å and 3 Cr at 2.46 Å", "S2": "3 Cr at 2.37 Å and 1 Na at 2.50 Å", "S3": "1 Mn at 2.34 Å, 2 Cr at 2.38 Å and 1 Na at 2.52 Å", "S4": "2 Mn at 2.42 and 2.44 Å and 2 Cr at 2.47 Å"}, "shortest_distances_of_other_pairs_Å": {"Cr–Cr": 3.56, "Mn–Cr": 3.56}, "lowest_mixture_of_other_formulas": [{"formula": "MnCr2S4", "space_group": "Fd-3m", "share_of_atoms": 0.5, "formation_energy_eV_per_atom": -1.108, "structure_is_from": "the Materials Project"}, {"formula": "Na3MnCr3S8", "space_group": "R-3m", "share_of_atoms": 0.357, "formation_energy_eV_per_atom": -1.18, "structure_is_from": "Alexandria"}, {"formula": "MnS2", "space_group": "P-3m1", "share_of_atoms": 0.143, "formation_energy_eV_per_atom": -0.782, "structure_is_by_analogy": true}], "energy_above_that_mixture_meV_per_atom": 56}, "structure": {"cell": {"a": 7.228, "c": 17.616}, "sites": [["Na", "3a", 0, 0, 0], ["Mn", "3a", 0, 0, 0.2514], ["Mn", "3a", 0, 0, 0.6256], ["Cr", "9b", 0.1693, 0.8307, 0.4574], ["S", "3a", 0, 0, 0.3863], ["S", "3a", 0, 0, 0.858], ["S", "9b", 0.142, 0.858, 0.7118], ["S", "9b", 0.1822, 0.8178, 0.2049]], "relaxed_in": "r²SCAN", "before_relaxation": {"source": "a calculated one from the Alexandria database", "space_group": "R3m", "cell": {"a": 7.253, "c": 17.688}, "sites": [["Na", "3a", 0, 0, 0], ["Mn", "3a", 0, 0, 0.2514], ["Mn", "3a", 0, 0, 0.6277], ["Cr", "9b", 0.1697, 0.8303, 0.4577], ["S", "3a", 0, 0, 0.3863], ["S", "3a", 0, 0, 0.8575], ["S", "9b", 0.142, 0.858, 0.7131], ["S", "9b", 0.1816, 0.8184, 0.2052]]}}, "notes_on_the_results": {"notes": ["The lowest orders lie so close that the rougher and the final runs rank them differently, so the kind of order isn't decided.", "Through its 4 S, Na shares corners with 3 Mn and 9 Cr. Through its 4 S, Mn1 shares corners with 3 Mn (Mn–S–Mn 121°) and 9 Cr. Through its 6 S, Mn2 shares edges with 6 Cr, and corners with 3 Na and 3 Mn (Mn–S–Mn 121°). Through its 6 S, Cr shares edges with 2 Mn and 4 Cr, and corners with 3 Na and 3 Mn.", "The formation energy is relative to bcc Na, antiferromagnetic δ-Mn (lower in r²SCAN than its usual form), antiferromagnetic bcc Cr and orthorhombic S₈.", "The band gap runs from the top of the valence bands at Γ in the minority spin to the bottom of the conduction bands at the zone-boundary point k = (0, 0.5, 1) in the other. The least direct gap within one spin lies at the zone-boundary point k = (0, 0.5, 1). Here k is in the reciprocal axes of the conventional cell.", "Calculated moments can open a gap as narrow as this crystal's in one that is really a metal, as r²SCAN's do in TaSe₂, though a real gap may also be wider."]}, "run_times": {"relaxation_and_ground_state": ["The learned potential PET-OMat, first guess at the structure, which DFT may not use (14 atoms): 11 s on 4 vCPUs (Intel Xeon).", "r²SCAN single point, 14 runs (spin-polarised): from 22 s to 56 s (both of those: 14 atoms, 4×4×4 k-mesh, light settings) on 4 vCPUs (Intel Xeon), summing to 9.1 min.", "r²SCAN single point, 5 runs (spin-polarised): from 17 s (14 atoms, 196 k-points) to 35 s (28 atoms, 98 k-points) on 16 vCPUs (Intel Xeon), summing to 1.9 min.", "r²SCAN relaxation, 3 runs (spin-polarised): from 21 s (14 atoms, 4×4×4 k-mesh, 6 steps) to 31 s (14 atoms, 5×5×5 k-mesh, 5 steps) on 16 vCPUs (Intel Xeon), summing to 78 s.", "r²SCAN single point with band energies, 2 runs (14 atoms, 196 k-points, spin-polarised): 18 s (bands at 9 k-points) and 35 s (bands at 61 k-points) on 16 vCPUs (Intel Xeon).", "Together these used 1.7 vCPU-hours."]}}